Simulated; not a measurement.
{"formula": "K4Ce3PmS8", "space_group": "R-3m", "property": "effective masses", "method": {"name": "r²SCAN+rVV10 without spin–orbit coupling or phonons, as the bare bands' conductivity masses, averaged over each edge's carriers at 300 K", "program": "Our DFT code and BoltzTraP2 26.3.1", "known_error": "We have no test on magnets or on bands as narrow as its holes', whose masses depend strongly on the functional, and whose real carriers often hop as small polarons."}, "notes": ["A carrier's mass is the harmonic mean over directions.", "The distance to the next band is the least at one k-point, among the states within 0.1 eV of the edge.", "A density-of-states mass is that of one band with both spins which would hold as many carriers.", "Real 4f levels, which are left out, can lie within the gap, and then take the place of a band edge.", "The moments are held in their order, which a real crystal may have lost at 300 K. Another order, even of nearly the same energy, can halve or double a heavy mass.", "Values are capped at 50 mₑ. A heavier mass is only rough, and the interpolation's noise can make it far too light.", "The calculated cell is nearly 4 copies of a smaller one. That folds the bands, so the next band can be the same one, brought from another wavevector.", "The remaining notes are on the crystal's structure and ground state.", "Pm is calculated as trivalent, with its 4f electrons held in the core, so their moment and levels are left out. Its PAW file is pslibrary's, regenerated with an added f projector that was set by agreement with VASP.", "r²SCAN leaves the 4f electron of trivalent Ce at the Fermi level, which can make an insulator a metal. A partly filled 4f shell has several states in r²SCAN, and a calculation can end in one that is up to 0.1 eV per atom above the lowest.", "Beside the open 4f shell of trivalent Ce, Eu or Yb, the gap in r²SCAN+rVV10 usually opens at the 4f levels, and was 4 to 8 times too narrow in our tests on five oxides.", "r²SCAN+rVV10 can choose the wrong magnetic order, or give one to a crystal that really has none."], "caution": "Some of these results are doubtful; see the notes after them.", "values": {"electron_mass_mₑ": 1.3, "electron_masses_by_direction_mₑ": {"in the ab plane": 1.4, "along c": 1.1}, "electron_density_of_states_mass_mₑ": 0.89, "effective_density_of_conduction_states_at_300_K_per_cm3": 2.1e+19, "distance_to_the_next_conduction_band_of_its_spin_eV": 0.0, "distance_to_the_conduction_bottom_of_the_other_spin_eV": 0.11, "hole_mass_mₑ": "over 50", "hole_masses_by_direction_mₑ": {"in the ab plane": "over 50", "along c": "over 50"}, "hole_density_of_states_mass_mₑ": 24, "effective_density_of_valence_states_at_300_K_per_cm3": 2.9e+21, "distance_to_the_next_valence_band_of_its_spin_eV": 0.0, "distance_to_the_valence_top_of_the_other_spin_eV": 2.04}, "structure": {"cell": {"a": 8.399, "c": 21.789}, "sites": [["K", "3a", 0, 0, 0], ["K", "9e", 0.5, 0, 0], ["Ce", "9d", 0.5, 0, 0.5], ["Pm", "3b", 0, 0, 0.5], ["S", "6c", 0, 0, 0.2369], ["S", "18h", 0.1653, 0.8347, 0.5699]], "relaxed_in": "r²SCAN+rVV10", "starting_structure": "a calculated one from the Alexandria database"}, "ground_state": {"method": "r²SCAN+rVV10", "program": "our DFT code", "energy_above_hull_meV_per_atom": 0, "magnetic_order_without_the_4f_moments_of_Pm": "ferromagnetic", "kind_of_order_is_decided_in_this_method": false}, "notes_on_the_results": {"notes": ["Holes: 96 mₑ in the ab plane and 1600 along c, with a harmonic mean of 140. Their density-of-states mass, that of one band with both spins which would hold as many carriers as all their valleys do, is 23.8 mₑ. At the edge's own wavevector, the next band of its spin lies 0.04 eV lower. Among the states within 0.1 eV of the edge, that vertical distance falls to zero. The other spin's edge lies about 2.04 eV lower.", "The gap of these bands, 0.74 eV, is well under HSE06's, 2.90, so their edges may be other states than the real ones, or have other shapes.", "The conduction band may be cerium's 4f, which r²SCAN misplaces.", "The remaining notes are on the crystal's structure and ground state.", "The magnetic order is undecided, since the lowest states are too close to rank with confidence."]}, "run_times": {"this_property": ["Our DFT code, r²SCAN+rVV10 single point with band energies, 5 runs (16 atoms, 98 k-points, spin-polarised): from 11 s (bands at 19 k-points) to 49 s (bands at 320 k-points) on 16 vCPUs (AMD EPYC), summing to 2.2 min.", "BoltzTraP2, band interpolation and Boltzmann transport (16 atoms, 15 bands, 136 irreducible k-points): 6 s on 4 vCPUs (AMD EPYC).", "Together these used 36 vCPU-minutes."]}}